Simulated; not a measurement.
{"formula": "SiC", "space_group": "P3m1", "property": "surface energy and band edges", "of": {"face": "(0 0 0 1)", "terminations": ["C, with Si at 0.63 Å beneath it as cut", "Si, with C at 0.63 Å beneath it as cut"], "pattern": "1 of 2 that end so"}, "method": {"name": "r²SCAN on a slab", "program": "our DFT code"}, "notes": ["The cut breaks 12.2 Si–C (1.89 Å) bonds per nm², for the two new faces together.", "The slab's two sides differ, so its energy and stress are their means, and any pair of numbers is in the order of the terminations.", "The slab is bare and stoichiometric. A learned potential (PET-OMat) chose its cut.", "The remaining notes are on the crystal's structure and ground state.", "The gap in r²SCAN is typically 20 to 30% too narrow, by our tests."], "caution": "Some of these results are doubtful; see the notes after them.", "values": {"mean_surface_energy_J_per_m2": null, "ionisation_energy_eV": null, "electron_affinity_eV": null}, "structure": {"cell": {"a": 3.078, "c": 12.593}, "sites": [["Si", "1a", 0, 0, 0], ["Si", "1a", 0, 0, 0.4005], ["Si", "1b", "1/3", "2/3", 0.2001], ["Si", "1b", "1/3", "2/3", 0.6005], ["Si", "1c", "2/3", "1/3", 0.8003], ["C", "1a", 0, 0, 0.15], ["C", "1a", 0, 0, 0.5509], ["C", "1b", "1/3", "2/3", 0.3505], ["C", "1b", "1/3", "2/3", 0.7505], ["C", "1c", "2/3", "1/3", 0.9503]], "relaxed_in": "r²SCAN", "starting_structure": "a calculated one from the Materials Project", "slab": {"atoms": 20, "thickness_A": 25.2, "surface_cell": {"a": 3.08, "b": 3.08, "gamma": 120.0}}}, "ground_state": {"method": "r²SCAN", "program": "our DFT code", "energy_above_hull_meV_per_atom": 0, "magnetic_order": "none"}, "notes_on_the_results": {"notes": ["As cut, the slab has an electric field inside, from a polar cut or from charge that passes between its sides, and it wasn't relaxed. Another termination of this face needn't have one. Such a field tilts a slab's levels, and makes its energy depend on its thickness. So its figures are unreliable, and none is given as a value.", "The remaining notes are on the crystal's structure and ground state.", "Another structure of this formula is level with the crystal within the error of its estimate. The estimate rests on a stored DFT result in VASP's r²SCAN, shifted by a fit to the scale of our DFT code's r²SCAN. Only the shift depends on a structure that a learned potential relaxed."], "on_the_method": {"known_error": "None applies, since it gives no value."}}, "run_times": {"this_property": ["The learned potential PET-OMat, first guess at the structure, which DFT may not use (10 atoms): 8 s on 4 vCPUs (AMD EPYC).", "The learned potential PET-OMat, screening and relaxations of candidate slabs, 5 runs (at most 128 atoms): from 30 s (1 face) to 5.3 min (14 faces) on 16 vCPUs (AMD EPYC), summing to 13 min.", "Our DFT code, r²SCAN relaxation in a fixed cell, 2 runs (cell with vacuum, 5 steps): 27 s (70 atoms, 8 k-points) and 52 s (110 atoms, 10 k-points) on 16 vCPUs (AMD EPYC).", "Our DFT code, r²SCAN single point, 18 runs: from 7 s (10 atoms, 1,944 k-points) to 2.9 min (120 atoms, 45 k-points, cell with vacuum) on 16 vCPUs (AMD EPYC), summing to 17 min.", "Our DFT code, r²SCAN single point, 8 runs: from 4 s (10 atoms, 98 k-points) to 17 s (10 atoms, 396 k-points) on 4 vCPUs (AMD EPYC), summing to 94 s.", "Our DFT code, r²SCAN single point with band energies (110 atoms, 18 k-points, bands at 22 k-points, cell with vacuum): 1.7 min on 16 vCPUs (AMD EPYC).", "Our DFT code, r²SCAN single point with band energies, 2 runs (10 atoms, bands at 1 k-point): 4 s (98 k-points) and 5 s (144 k-points) on 4 vCPUs (AMD EPYC).", "Our DFT code, HSE06 single point with band energies (10 atoms, 144 k-points, bands at 1 k-point): 13 s on 16 vCPUs (AMD EPYC).", "Our DFT code, HSE06 single point (70 atoms, 8 k-points, cell with vacuum): 13 min on 16 vCPUs (AMD EPYC).", "Together these used 13 vCPU-hours.", "These runs were for 7 cuts of its faces together."]}}